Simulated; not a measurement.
{"formula": "Li2FeCl4", "space_group": "Cmmm", "property": "refractive index and optical absorption", "method": {"name": "r²SCAN+U by independent particles, moved to HSE06's gap, without excitons, local fields, phonons or spin–orbit coupling", "program": "dft", "known_error": "We have no test on magnets, and in our tests on 54 other crystals with direct gaps over 1.2 eV, it missed the refractive index measured below the gap by 3% on average."}, "notes": ["In a magnet one shift for all transitions is crude, and those within an ion's own shell, which colour many such crystals, are missing.", "The onsets share the error of HSE06's gap. In our tests on 44 magnetic insulators of 3d metals, HSE06 missed the measured gap, mostly an edge of absorption, by 0.7 eV on average, and was usually too wide.", "The remaining notes are on the crystal's structure and ground state.", "In our tests on five chlorides and bromides, the gap in r²SCAN with a U was up to 1.5 eV too narrow.", "r²SCAN+U can choose the wrong magnetic order, or give one to a crystal that really has none."], "caution": "Some of these results are doubtful; see the notes after them.", "values": {"refractive_index_at_long_wavelengths": 1.77, "electronic_permittivity": 3.15, "refractive_index_at_589_nm": 1.8, "refractive_index_at_589_nm_by_polarisation": {"along a": 1.78, "along b": 1.81, "along c": 1.81}, "birefringence_at_long_wavelengths": 0.026, "birefringence_at_589_nm": 0.03, "abbe_number": 39, "onset_of_direct_absorption_at_1_per_μm_eV": 4.08, "onset_above_band_gap_eV": 0.23, "onset_of_direct_absorption_at_10_per_μm_eV": 5.56, "direct_absorption_at_589_nm_per_μm": 0, "efficiency_of_an_ideal_solar_cell_0.5_μm_thick_by_direct_absorption_percent": 0.0}, "structure": {"cell": {"a": 7.334, "b": 10.155, "c": 3.66}, "sites": [["Li", "4e", 0.25, 0.25, 0], ["Fe", "2c", 0.5, 0, 0.5], ["Cl", "4g", 0.2654, 0, 0], ["Cl", "4j", 0, 0.2585, 0.5]], "relaxed_in": "r²SCAN+U (U = 2.5 eV on Fe)", "starting_structure": "a guess, made by putting other elements into a structure that a learned potential had relaxed, and scaling its cell"}, "ground_state": {"method": "r²SCAN+U", "program": "dft", "energy_above_hull_meV_per_atom": 5, "magnetic_order": "antiferromagnetic"}, "notes_on_the_results": {"notes": ["Those differ slightly, which adds to the error of any difference between the runs, and can by itself fail a check.", "Every transition is moved up by 0.50 eV, which makes the least direct gap 3.87 eV, as in HSE06. That is also its band gap, to within 0.02 eV. The spectrum's run in the DFT code moved the transitions down by 0.02 eV, and our own script moved them from there to HSE06's direct gap, keeping their dipoles and finding the change in ε₁ by the Kramers–Kronig relation.", "The transition across r²SCAN+U's least direct gap is forbidden or nearly so: its Kane energy 2|p|²/m is under 0.01 eV. No transition at that point up to 3.0 eV higher has a mean Kane energy of 1 eV.", "Some polarisation reaches 1 per μm at 4.06 eV, but from 4.39 to 4.77 eV none does, and only at 4.95 eV do they all. By axis, it is first reached at 4.86 eV along a, 4.77 eV along b and 4.06 eV along c. In between, the strongest absorption falls back to 0.02 per μm, at 4.44 eV.", "Up to 11 eV, the mean ε₂, smoothed by 0.1 eV, has 5 peaks, of which the lowest in energy and the most prominent are 0.22 at 4.2 eV, 1.2 at 5.7 eV, 1.1 at 6.3 eV and 5.9 at 10.5 eV.", "The mean indices, the absorption, its onsets and the efficiency are from n and k averaged over the three principal polarisations, whose permittivities are the eigenvalues of the complex tensor. The electronic permittivity is the mean of those eigenvalues in the static limit, and so needn't be the mean index squared.", "A weaker band lies below the main absorption, and the onset at 1 per μm may be either's.", "The remaining notes are on the crystal's structure and ground state.", "The crystal lies 5 meV per atom above another structure of this formula, one from the Materials Project in space group Imma."]}, "run_times": {"this_property": ["HSE06 single point with band energies, 2 runs (14 atoms, 30 k-points, bands at 7 k-points, spin-polarised): 15 to 17 s each on 16 vCPUs (AMD EPYC).", "PBEsol+U single point, 2 runs (14 atoms, 8 k-points, spin-polarised): 5 to 10 s each on 4 vCPUs.", "PBEsol+U search for the lowest filling of the orbitals (14 atoms, 8 k-points, spin-polarised, light settings): 35 s on 4 vCPUs (Intel Xeon).", "HSE06 single point with band energies (14 atoms, 30 k-points, bands at 7 k-points, spin-polarised): 2.9 min on 16 vCPUs (Intel Xeon).", "r²SCAN+U single point with independent-particle optics (14 atoms, 144 k-points, 72-point k-mesh for the optics, 114 bands, k·p interpolation between the k-points, spin-polarised): 26 s on 16 vCPUs (AMD EPYC).", "r²SCAN+U single point with independent-particle optics (14 atoms, 144 k-points, 1 k-point for the optics, 36 empty bands, spin-polarised): 30 s on 16 vCPUs (Intel Xeon).", "Together these used 74 vCPU-minutes.", "Of these, the runs added for a hybrid functional (methods run: HSE06, PBEsol+U) used 59 vCPU-minutes.", "Of these, the runs added for an absorption spectrum (methods run: r²SCAN+U) used 15 vCPU-minutes.", "A calculation may also rest on runs that weren't added for it."]}}